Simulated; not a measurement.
{"material": "amorphous SiO₂/largely crystalline HfO₂ with an oxide layer of 75% Ca and 25% W", "family": "dipole layers between amorphous silica and largely crystalline hafnia", "design": {"dopant": "W", "codopant": "Ca", "share": 75}, "added_cations_1e14_per_cm2": {"Ca": 5.44, "W": 1.81}, "method": "Learned potentials made this structure. NEP89 quenched the two films, and PET-MAD relaxed them, and then, with every mass set to 25 u, melted the middle of the stack at 5000 K, held it at 3200 K for 4.5 ps, cooled it to 1400 K in 9 ps and then to 100 K, and relaxed it. r²SCAN at 500 eV (PAW, Γ point, dipole correction) then relaxed it for up to 12 steps, towards 0.12 eV/Å. Atoms tagged 0 stayed where the potentials put them, and those tagged 2 moved as one body. The undoped stacks' and crystalline oxides' values were calculated beforehand in the DFT code, with the same PAW files. A threshold shift is the vacuum step of a blank, which is the same stack with a layer of HfO₂, less this stack's.", "check_against_measurements": "This method missed its check: for six elements, differences between mean shifts were 0.32 V off, where 0.25 was allowed and predicting no change gives 0.44. That supports a large change's direction, and not its size. The other quantities are unchecked. No measured shift was compared for Ca. No measured shift was compared for W.", "limits": "There is no silicon channel, gate metal or fixed charge, and the layer was put at the interface by hand. The potentials have no explicit long-range electrostatics. PET-MAD's energies favour large dipoles more than r²SCAN's do, so it probably exaggerates differences between layers. The slab's free faces can set its gap. The melt's height is fixed by an assumed volume for each oxide, which the added thickness mostly repeats.", "note": "This is one small glass. Its step scatters from glass to glass by 0.6 to 1.2 V, depending on the layer, so only the mean of many is a prediction. A state's shares are as the DFT code divides it among the atoms, and another division would give other shares.", "zero_of_the_shifts": "The blank only adds HfO₂ to HfO₂, which should shift nothing, yet its vacuum step lies 0.26 ± 0.05 V from that of the stack with no layer, for an unknown cause. So the zero of these shifts is unsure by about that much, and those from the blank were mostly more negative than the measured ones.", "threshold_shift_of_all_cells_V": {"mean": -0.67, "standard_error": 0.084, "cells": 128, "mean_from_the_stack_with_no_layer": -0.406}, "r2SCAN": {"vacuum_step_hafnia_less_silica_eV": -1.296, "slab_gap_eV": 2.659, "highest_filled_state_shares": {"Si": 0.04, "O": 0.94, "Hf": 0.01, "Ca": 0.01, "W": 0.0}, "lowest_empty_state_shares": {"Si": 0.01, "O": 0.38, "Hf": 0.05, "Ca": 0.0, "W": 0.56}, "threshold_shift_V": -0.398, "largest_force_left_eV_per_angstrom": 0.151, "dopants": {"Ca": {"effective_coordination_number": 5.38, "oxygen_bond_angstrom": 2.395, "share_of_its_oxygens_on_Si": 0.62, "share_of_its_oxygens_on_Hf": 0.41}, "W": {"effective_coordination_number": 4.71, "oxygen_bond_angstrom": 1.852, "share_of_its_oxygens_on_Si": 0.4, "share_of_its_oxygens_on_Hf": 0.5}}, "Si_O_Si_bridges": 40, "oxygens_on_one_Si": 17, "O_O_bonds": 0}, "structure_from_the_learned_potentials": {"cell_angstrom": [10.5, 10.5, 29.0], "elements": "Si O O O O O Si O O O O O Si Si O Si O O O Si O O O Si O Si Si Si O O Si Si O Si Si Si O O O Si Si O Si O O Si O O O O O Si O Si O O O O Si O Si O Si O O O O O O O O O O O O O O O Hf Hf O O O O O Hf Hf Hf Hf O O O O O O O Hf O Hf Hf O Hf O Hf Hf O O O O O Hf O O O O O O Hf O O O Hf O O Hf Hf O Hf O O Hf O Hf Hf O Hf O O O O O O Hf Hf O Ca O O O O O O Ca Ca Ca O Ca O W Ca W O O O", "tags": "11011111001111111000010010000111011000100000100000101010101000101110011111122212122121211121221121222221222111211212211212111112221221221112221111111111111111111111", "positions_angstrom": [[9.352, 4.059, 14.062], [2.218, 5.352, 16.298], [5.498, 1.942, 7.732], [4.483, 7.697, 12.658], [8.588, 5.406, 14.526], [3.221, 7.396, 10.362], [2.3, 6.45, 9.423], [0.268, 4.172, 14.949], [8.62, 5.064, 6.633], [3.021, 6.167, 7.939], [0.776, 2.156, 12.566], [4.554, 5.072, 12.799], [3.529, 8.438, 11.569], [5.493, 6.425, 12.658], [3.398, 1.259, 12.153], [7.524, 6.514, 15.175], [5.207, 9.076, 16.097], [2.45, 4.68, 5.73], [6.457, 4.384, 7.962], [3.416, 8.642, 6.194], [3.221, 0.674, 7.372], [8.069, 5.988, 9.256], [1.993, 8.897, 6.99], [6.089, 3.212, 6.91], [3.47, 2.95, 13.915], [8.752, 9.887, 7.255], [2.376, 6.126, 6.424], [6.188, 8.374, 7.745], [5.011, 3.895, 5.907], [3.97, 1.628, 9.849], [3.528, 1.294, 13.789], [4.559, 0.743, 11.132], [9.232, 0.253, 5.955], [7.347, 7.197, 10.264], [1.256, 4.044, 16.284], [0.744, 7.982, 7.516], [3.233, 3.182, 7.725], [9.786, 8.64, 7.427], [0.969, 7.406, 9.045], [7.53, 5.58, 7.749], [8.826, 3.444, 6.534], [0.48, 1.343, 7.573], [0.002, 1.269, 6.013], [3.533, 9.895, 5.163], [1.742, 5.214, 10.288], [3.462, 3.5, 6.126], [7.404, 2.807, 6.062], [4.726, 8.61, 7.127], [8.807, 0.345, 8.574], [3.287, 2.171, 5.219], [4.723, 4.744, 15.458], [3.953, 1.818, 8.274], [8.636, 1.465, 12.153], [2.821, 0.724, 5.766], [9.585, 4.026, 12.357], [9.991, 2.781, 5.606], [6.008, 1.091, 11.654], [9.069, 2.975, 8.076], [4.765, 4.009, 14.104], [6.768, 6.92, 7.326], [9.789, 1.638, 8.633], [0.836, 6.633, 6.586], [9.901, 2.358, 11.778], [7.237, 9.408, 7.081], [4.281, 9.679, 10.848], [10.212, 2.137, 10.149], [6.321, 6.39, 11.276], [3.229, 7.18, 5.513], [1.272, 0.677, 5.252], [8.624, 7.692, 11.029], [6.13, 3.242, 13.686], [6.425, 8.251, 9.37], [6.34, 3.453, 18.196], [8.904, 5.316, 20.158], [9.017, 1.884, 20.216], [10.078, 5.344, 23.788], [2.021, 5.349, 23.827], [7.589, 3.601, 22.019], [7.054, 1.573, 13.408], [0.873, 0.094, 23.407], [8.947, 0.312, 18.153], [10.115, 3.593, 21.83], [2.022, 8.843, 23.827], [6.139, 8.741, 19.331], [4.822, 5.355, 23.768], [10.316, 0.118, 19.603], [3.453, 8.848, 22.292], [10.297, 3.681, 19.665], [2.346, 5.461, 18.506], [1.002, 8.89, 19.949], [4.824, 1.855, 23.77], [9.02, 8.853, 20.119], [10.115, 7.095, 21.831], [4.864, 7.1, 21.81], [0.986, 2.019, 19.428], [6.329, 0.444, 17.794], [8.706, 5.351, 22.315], [0.984, 5.376, 20.003], [8.705, 1.851, 22.314], [0.873, 7.096, 23.409], [7.591, 7.103, 22.019], [6.114, 0.103, 23.402], [4.823, 8.853, 23.766], [2.349, 8.844, 18.476], [0.874, 3.595, 23.409], [2.335, 0.095, 22.009], [4.863, 3.598, 21.814], [3.338, 3.626, 18.327], [3.67, 8.819, 20.195], [3.725, 7.087, 18.157], [6.115, 3.602, 23.402], [1.111, 7.196, 18.102], [8.961, 6.836, 18.102], [7.263, 5.353, 23.832], [3.735, 1.782, 20.028], [2.337, 3.598, 22.012], [10.078, 8.852, 23.786], [5.121, 0.013, 19.701], [6.192, 5.57, 19.583], [2.025, 1.845, 23.826], [1.642, 2.479, 16.384], [6.115, 7.103, 23.399], [3.721, 5.357, 20.163], [8.377, 7.802, 15.557], [4.999, 7.162, 19.76], [7.658, 5.199, 18.308], [0.952, 7.262, 14.054], [3.454, 1.848, 22.295], [7.266, 1.854, 23.837], [7.587, 0.105, 22.02], [4.924, 3.539, 19.638], [7.263, 8.854, 23.832], [3.453, 5.35, 22.294], [2.574, 1.644, 18.103], [2.334, 7.098, 22.007], [8.705, 8.854, 22.313], [3.732, 10.398, 18.25], [8.831, 3.519, 18.205], [6.256, 1.71, 20.048], [4.862, 0.101, 21.813], [10.083, 1.845, 23.783], [10.113, 0.092, 21.828], [10.195, 7.157, 19.709], [7.679, 1.871, 18.639], [6.338, 6.659, 14.033], [10.011, 6.042, 10.772], [5.005, 0.693, 14.12], [1.234, 10.479, 17.978], [7.124, 0.638, 15.267], [2.44, 8.51, 15.866], [8.732, 2.641, 14.45], [2.364, 0.413, 14.418], [7.83, 8.851, 17.671], [2.467, 3.432, 11.716], [10.421, 6.832, 16.118], [2.293, 8.961, 12.484], [0.312, 1.425, 14.792], [6.866, 5.984, 16.58], [5.504, 0.308, 16.095], [4.245, 6.778, 15.911], [1.604, 8.888, 14.308], [4.208, 1.502, 16.436], [0.099, 9.682, 14.74], [0.613, 4.374, 17.767]]}, "structure_after_r2SCAN": {"cell_angstrom": [10.5, 10.5, 29.0], "elements": "Si O O O O O Si O O O O O Si Si O Si O O O Si O O O Si O Si Si Si O O Si Si O Si Si Si O O O Si Si O Si O O Si O O O O O Si O Si O O O O Si O Si O Si O O O O O O O O O O O O O O O Hf Hf O O O O O Hf Hf Hf Hf O O O O O O O Hf O Hf Hf O Hf O Hf Hf O O O O O Hf O O O O O O Hf O O O Hf O O Hf Hf O Hf O O Hf O Hf Hf O Hf O O O O O O Hf Hf O Ca O O O O O O Ca Ca Ca O Ca O W Ca W O O O", "tags": "11011111001111111000010010000111011000100000100000101010101000101110011111122212122121211121221121222221222111211212211212111112221221221112221111111111111111111111", "positions_angstrom": [[9.183, 3.964, 13.822], [2.289, 5.239, 15.641], [5.498, 1.942, 7.732], [4.397, 7.716, 12.464], [8.394, 5.292, 14.296], [3.351, 7.37, 10.146], [2.288, 6.43, 9.387], [0.152, 4.28, 14.53], [8.62, 5.064, 6.633], [3.021, 6.167, 7.939], [0.703, 2.173, 12.537], [4.488, 5.084, 12.644], [3.558, 8.471, 11.284], [5.4, 6.422, 12.384], [3.363, 1.187, 12.088], [7.474, 6.57, 14.809], [5.226, 8.818, 15.526], [2.45, 4.68, 5.73], [6.457, 4.384, 7.962], [3.416, 8.642, 6.194], [3.221, 0.674, 7.372], [8.121, 6.03, 9.207], [1.993, 8.897, 6.99], [6.089, 3.212, 6.91], [3.451, 2.941, 13.669], [8.752, 9.887, 7.255], [2.376, 6.126, 6.424], [6.188, 8.374, 7.745], [5.011, 3.895, 5.907], [3.868, 1.719, 9.843], [3.493, 1.248, 13.785], [4.506, 0.753, 11.04], [9.232, 0.253, 5.955], [7.38, 7.167, 10.202], [1.274, 3.984, 15.683], [0.744, 7.982, 7.516], [3.233, 3.182, 7.725], [9.786, 8.64, 7.427], [0.984, 7.433, 9.053], [7.53, 5.58, 7.749], [8.826, 3.444, 6.534], [0.48, 1.343, 7.573], [0.002, 1.269, 6.013], [3.533, 9.895, 5.163], [1.746, 5.253, 10.323], [3.462, 3.5, 6.126], [7.404, 2.807, 6.062], [4.726, 8.61, 7.127], [8.807, 0.345, 8.574], [3.287, 2.171, 5.219], [4.924, 4.602, 15.232], [3.953, 1.818, 8.274], [8.672, 1.314, 12.003], [2.821, 0.724, 5.766], [9.391, 3.927, 12.156], [9.991, 2.781, 5.606], [6.013, 1.097, 11.366], [9.069, 2.975, 8.076], [4.786, 3.926, 13.847], [6.768, 6.92, 7.326], [9.789, 1.638, 8.633], [0.836, 6.633, 6.586], [9.867, 2.322, 11.677], [7.237, 9.408, 7.081], [4.321, 9.711, 10.605], [10.303, 2.113, 10.1], [6.221, 6.318, 11.028], [3.229, 7.18, 5.513], [1.272, 0.677, 5.252], [8.528, 7.663, 11.157], [6.09, 3.114, 13.34], [6.491, 8.29, 9.352], [6.417, 3.385, 17.515], [8.938, 5.208, 19.477], [9.058, 1.773, 19.515], [10.107, 5.242, 23.083], [2.05, 5.248, 23.123], [7.618, 3.5, 21.315], [7.007, 1.426, 13.11], [0.902, -0.008, 22.703], [9.052, 0.268, 17.404], [10.145, 3.492, 21.126], [2.051, 8.741, 23.123], [6.211, 8.647, 18.725], [4.852, 5.254, 23.064], [10.374, 0.031, 18.901], [3.483, 8.746, 21.588], [10.356, 3.592, 18.995], [2.424, 5.36, 17.874], [1.059, 8.811, 19.218], [4.853, 1.753, 23.066], [9.071, 8.768, 19.383], [10.144, 6.994, 21.127], [4.893, 6.998, 21.106], [1.028, 1.92, 18.749], [6.342, 0.367, 17.238], [8.735, 5.25, 21.611], [1.047, 5.284, 19.382], [8.735, 1.75, 21.61], [0.903, 6.994, 22.705], [7.62, 7.002, 21.315], [6.143, 0.002, 22.698], [4.852, 8.751, 23.062], [2.414, 8.723, 17.736], [0.904, 3.493, 22.705], [2.364, -0.006, 21.305], [4.892, 3.497, 21.11], [3.411, 3.506, 17.662], [3.714, 8.761, 19.458], [3.784, 6.987, 17.488], [6.145, 3.501, 22.698], [1.204, 7.069, 17.463], [9.094, 6.69, 17.439], [7.292, 5.251, 23.127], [3.77, 1.606, 19.288], [2.367, 3.497, 21.308], [10.108, 8.75, 23.082], [5.186, -0.069, 19.031], [6.233, 5.425, 19.002], [2.054, 1.743, 23.122], [1.588, 2.412, 15.781], [6.145, 7.001, 22.695], [3.771, 5.264, 19.476], [8.46, 7.791, 15.004], [5.072, 7.066, 19.064], [7.71, 5.118, 17.715], [0.847, 7.22, 13.288], [3.484, 1.746, 21.591], [7.295, 1.753, 23.133], [7.616, 0.003, 21.316], [5.009, 3.452, 18.949], [7.292, 8.753, 23.128], [3.483, 5.249, 21.59], [2.623, 1.557, 17.428], [2.364, 6.997, 21.303], [8.734, 8.752, 21.609], [3.927, 10.271, 17.381], [8.905, 3.442, 17.517], [6.305, 1.667, 19.379], [4.891, -0.0, 21.109], [10.112, 1.743, 23.079], [10.143, -0.01, 21.124], [10.29, 7.062, 19.029], [7.748, 1.8, 17.944], [6.273, 6.7, 13.72], [10.27, 6.402, 11.268], [4.987, 0.446, 13.723], [1.339, 10.402, 17.284], [7.057, 0.349, 14.891], [2.283, 8.303, 15.32], [8.632, 2.551, 14.312], [2.234, 0.227, 14.08], [7.915, 8.732, 17.097], [2.414, 3.267, 11.496], [10.47, 6.696, 15.484], [2.207, 9.013, 11.994], [0.073, 1.192, 14.592], [6.782, 6.257, 16.261], [5.378, 0.042, 15.634], [4.231, 6.642, 15.266], [1.503, 8.859, 13.772], [3.945, 1.332, 15.57], [-0.061, 9.522, 14.175], [0.702, 4.307, 17.184]]}, "run_times": ["melt and quench of 2 cells with the learned potential PET-MAD, 64 runs (164 atoms): 2,000 to 4,723 s each on 4 vCPUs (AMD EPYC, Intel Xeon).", "r²SCAN relaxation, 128 runs (164 atoms): 108 to 701 s each on 16 vCPUs (AMD EPYC, Intel Xeon).", "HSE06 single point, 4 runs (164 atoms): 412 to 460 s each on 16 vCPUs (AMD EPYC)."]}